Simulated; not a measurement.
{"property": "adsorption energy", "adsorbate": "HCl", "adsorbate_name": "hydrogen chloride", "adsorbate_formula": "HCl", "surface": "bare RuAl(110)", "series": ["Adsorption of the hydrides of Si, P, S and Cl on bare RuAl(110), changing the element", "Adsorption of the hydrogen halides on bare RuAl(110), changing the halogen", "Adsorption of chlorinating gases on bare RuAl(110), changing the gas", "Adsorption of HCl on bare silicides and aluminides, changing the compound"], "definition": "The energy of the slab with one adsorbate, less those of the relaxed clean slab and the free adsorbate, so that a negative one means binding. It has no zero-point, thermal or spin–orbit term.", "method": "Plane-wave PAW DFT, with a dipole correction and Gaussian smearing of 0.2 eV, extrapolated to none. r²SCAN+rVV10 relaxed the slabs at a cutoff of 570 eV with a shifted 2×2 mesh, and their energies are single points with a Γ-centred 3×3 mesh. rev-vdW-DF2, vdW-DF2 and RPBE each relaxed the lowest structure and its references again, with no search of its own (so a looser form may be lower in it) and with the slab scaled to its own lattice, at 510 eV (570 for vdW-DF2). The free adsorbate is in a box, at Γ with 0.01 eV of smearing. The DFT code's cutoffs are the middle of a smooth edge, and its single points have its search for lower electronic states. The slab's runs have no spin, though r²SCAN+rVV10 would lower the clean one's free energy at this smearing by 0.04 eV by making it magnetic, which is probably an artefact.", "slab": "The slab was cut from the bulk crystal, with 4 atomic layers. The lowest 2 are held at the bulk's places. Its cell has 32 Ru and 32 Al, and one adsorbate on one side, which is 1.00 per nm².", "search": "The learned potential PET-MAD with D3 and another learned potential proposed poses from 208 starts and 24 further moves. DFT took a few steps in 12 trials, and went on to relax 4. The search was for the whole molecule, and didn't look for its reactions, whose products may lie much lower. Starts were put in contact, so a barrier may lie between the gas and a structure here.", "known_errors": "Against 16 measured energies of NH₃ and small organic molecules on Cu, Ag, Au and Pt, r²SCAN+rVV10 failed our check. It missed them by 0.22 eV on average (31% of their mean), always binding too strongly, and changes between like cases by 0.22 eV (42%). The other methods' errors in the energies were 11% in rev-vdW-DF2, 34% in vdW-DF2 and 55% in RPBE (4 cases). None of those adsorbates had Cl. Against the RPA on its own structures, on Cu, Ru, Mo and TiN, r²SCAN+rVV10 bound molecules more strongly by 0.42 eV on average (44%, in 38 cases), and atoms and radicals by 0.45 eV (12%, in 17). rev-vdW-DF2 did so by 21% and 13%. In 70 random cases, two searches that were at least as thorough as this one differed by over 0.05 eV in five (by up to 1.2 eV, or about 50%), and in a sixth only one of them found a minimum with the molecule whole. So a lower structure is missed in a few per cent or more. In 25 cases, 1.3 to 2 times the area moved the energy by 0.02 eV on average (1%), and 0.19 at most. On ten metallic faces two more held layers moved CO's and O's energies by 0.06 eV on average (2%), and by 0.13 at most.", "adsorption_energy_eV": {"r²SCAN+rVV10": -0.49, "rev-vdW-DF2": -0.42, "vdW-DF2": -0.23, "RPBE": -0.02}, "agreement": "The 4 functionals agree on the sign. They span 0.47 eV, or 96% of r²SCAN+rVV10's value.", "lower_product_from_another_start": {"about": "So in r²SCAN+rVV10 the whole adsorbate is at best metastable. The barrier to this wasn't calculated and may be high, and other products may lie lower.", "binding": "It is split into Cl (bonded to the surface's Al and Ru) and H (bonded to the surface's Ru). Within the adsorbate 1 Cl–H bond opened.", "energy_from_the_same_zero_eV": {"r²SCAN+rVV10": -2.37, "rev-vdW-DF2": -2.12, "vdW-DF2": -1.59, "RPBE": -1.56}}, "in_r²SCAN+rVV10": {"geometry": {"about": "A bond here is a distance within 0.4 Å of the sum of two covalent radii, or 0.3 Å with H.", "binding": "Its Cl is bonded to 1 Ru of the surface.", "bonds_to_the_surface": {"adsorbate Cl to surface Ru": {"ang": [2.56], "bond_index_ICOBI": [0.2]}}, "height_of_its_lowest_Cl_over_the_outermost_Al_and_Ru_ang": 2.67, "its_most_changed_bonds_free_and_adsorbed_ang": {"Cl–H": [[1.278, 1.29]]}, "largest_move_in_the_slab_but_for_H_ang": {"Ru": 0.11}, "shortest_distance_to_its_periodic_images_ang": 9.62}, "parts_of_the_energy_eV": {"straining_the_slab": 0.04, "straining_the_adsorbate": 0.0, "joining_the_two_in_those_shapes": -0.53}, "rVV10's_term_within_the_whole_eV": -0.16, "bader_charges_e": {"net_on_the_adsorbate's_atoms": 0.02, "at_its_closest_bonds_before_and_after": {"adsorbate Cl": [-0.29, -0.29], "surface Ru": [-1.84, -1.68]}}, "dipole_of_the_free_adsorbate_debye": 1.12, "work_function_clean_and_covered_eV": [4.82, 4.36], "d_band_centre_of_the_clean_site_from_the_fermi_level_eV": {"Ru": -0.92}, "vibrations": {"about": "Harmonic and unscaled. The slab is fixed but for atoms bonded to the adsorbate (unless 6.5 or more times as heavy as their partner), so some modes are partly the slab's. The zero-point change is with all of it fixed. The adsorbed list has only modes with over 12% of their kinetic energy on the adsorbate. Modes against the surface are rough, and those under 100 cm⁻¹ aren't listed.", "free_per_cm": [2974], "adsorbed_per_cm": [2821, 394, 163, 150, 118], "change_of_zero_point_energy_on_adsorption_eV": 0.04}, "structure": {"about": "In Å, from the slab's nearest atom, with z along the outward normal.", "cell_ang": [[11.907, 0.0, 0.0], [-5.954, 8.42, 0.0], [0.0, 0.0, 23.0]], "adsorbate": ["Cl -0.05 0.00 2.56", "H 1.20 -0.03 2.86"], "nearest_atoms_of_the_slab": ["Ru 0.00 0.00 0.00", "Ru 3.01 0.00 -0.12", "Al 1.50 -2.10 -0.12", "Al 1.50 2.10 -0.13", "Al -1.50 -2.10 -0.13", "Al -1.50 2.11 -0.12", "Ru -3.00 0.00 -0.12", "Al 4.47 -2.11 -0.10", "Al 4.47 2.11 -0.11", "Al -1.47 0.00 -2.18"]}}, "as_the_other_functionals_relaxed_it": {"rev-vdW-DF2": {"lattice_longer_by_percent": 0.5, "bond_from_its_Cl_to_Ru_ang": 2.57}, "vdW-DF2": {"lattice_longer_by_percent": 2.7, "binding": "Its Cl is near enough to the surface's Ru for a long or partial bond.", "distance_from_its_Cl_to_Ru_ang": 2.95}, "RPBE": {"lattice_longer_by_percent": 1.5, "bond_from_its_Cl_to_Ru_ang": 2.77}}, "orbital_levels_from_the_vacuum_eV": {"about": "An empty level within 1.2 eV of the vacuum is left out.", "r²SCAN+rVV10": {"free_adsorbate": {"highest_filled": -8.34}}}, "runs_below": "They are those on the slab with its adsorbate, and any that ran out of memory. The references' had like inputs, and are left out with their warnings. The first steps were stopped after six on purpose, which the DFT code can call a failure.", "run_times": ["relaxations with a learned potential, and not DFT (66 atoms): 16 s on one shared H100.", "search for poses with the learned potential PET-MAD-S 1.6.0 and D3 (66 atoms): 551 s on 16 vCPUs (AMD EPYC).", "r²SCAN+rVV10 first steps from several poses in the DFT code, 4 runs (66 atoms): 193 to 435 s each on 8 vCPUs (AMD EPYC).", "r²SCAN+rVV10 relaxation, 3 runs (66 atoms): 153 to 333 s each on 8 vCPUs (AMD EPYC).", "r²SCAN+rVV10 forces at displaced structures, for vibrations, in the DFT code (66 atoms): 630 s on 8 vCPUs (AMD EPYC).", "r²SCAN+rVV10 single point, 2 runs (66 atoms): 219 to 391 s each on 8 vCPUs (AMD EPYC).", "rev-vdW-DF2 relaxation, 2 runs (66 atoms): 69 to 106 s each on 8 vCPUs (AMD EPYC).", "rev-vdW-DF2 single point, 2 runs (66 atoms): 57 to 65 s each on 8 vCPUs (AMD EPYC).", "vdW-DF2 relaxation, 2 runs (66 atoms): 102 to 125 s each on 8 vCPUs (AMD EPYC).", "vdW-DF2 single point, 2 runs (66 atoms): 61 to 72 s each on 8 vCPUs (AMD EPYC).", "RPBE relaxation, 2 runs (66 atoms): 45 to 60 s each on 8 vCPUs (AMD EPYC).", "RPBE single point, 2 runs (66 atoms): 30 to 55 s each on 8 vCPUs (AMD EPYC)."]}